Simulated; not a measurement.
{"step": "CH3F* → CH3* + F*", "face": "Ir(211)", "about": "Part of a network of reactions for the thermal atomic layer deposition of Ir on itself. The slab was cut from the crystal at rev-vdW-DF2's lattice (a = 3.859 Å), and is 8.5 Å thick, with its lowest 50% of atoms held. It has (111) terraces three atoms wide, between (100) steps. In rev-vdW-DF2's tests of this slab with Cl, CO and an adatom, a finer k-mesh than the energies' moved an energy of adsorption by up to 0.008 eV (0.4%), a wider cell (where the site was the same) by 0.009 eV (0.5%), and more held layers by 0.02 eV (1.2%), where the percentages are of those energies' mean size.", "method": "Plane-wave PAW DFT in our DFT code. rev-vdW-DF2 made the structures and vibrations, from starts that learned potentials proposed, and r²SCAN+rVV10, optB88-vdW and RPBE are single points on those structures. optB88-vdW is close kin to rev-vdW-DF2, so their agreement shows little, and RPBE has no dispersion, so it binds large fragments too weakly. A star marks what is adsorbed. Each fragment is alone in its cell on a clean face, where a film that grows is crowded and rough. Energies are electronic, with no zero-point energy unless they say so. The slab is Ir72, with its lowest 36 atoms held, in a cell of 1.09 nm² by 25 Å, with a dipole correction. Its k-mesh is 2×2 shifted for structures and 3×3 shifted for energies, which are extrapolated from a Gaussian smearing of 0.2 eV. Each energy had a search for lower electronic states. rev-vdW-DF2's also tested for a magnet, and the other methods have spin only where it found one. Wavenumbers are with the slab held still, so by the reduced mass the stretch of a bond to one of its atoms is too low, by up to about half where that atom is much the lighter. Reactants and products are each at their lowest found, and apart, from runs that aren't among those timed here. Free molecules and solids were relaxed in rev-vdW-DF2 too, in cells and meshes of their own, and each method has one cutoff for them and the slab. Atoms count as bonded within 1.22 times the sum of their covalent radii plus 0.1 Å, and hollows of different stacking aren't told apart.", "search": "The learned potential PET-MAD began 18 scans and 40 guesses with the bonds half made, and refined the lowest, which it also tried at 24 other places. Another learned potential climbed from 32 copies of the lowest tops. DFT tried 3 of the lowest paths, and a lower one may exist. Moves between sites and conformers are taken to be faster than the step. One calculator jumped between all these structures, which is the likely cause of any warning on its trajectory's energy.", "known_errors": ["Against 15 barriers of small molecules on Ru, Rh, Ir and NiAl, derived from measurements (three are those of functionals that match molecular beams, one of them RPBE), the mean absolute error was 0.41 eV (46% of the mean size) in rev-vdW-DF2, 0.50 (55%) in r²SCAN+rVV10, 0.35 (39%) in optB88-vdW and 0.16 (18%) in RPBE. On average rev-vdW-DF2 put the 7 from the gas 0.56 eV (77%) too low, the 5 splittings on the surface 0.29 eV (31%) too low and the 3 recombinations 0.28 eV (22%) too high. In rev-vdW-DF2, 29 differences between them of over 0.2 eV (0.87 on average) were 58% off, and 86% had the right sign. So rev-vdW-DF2 missed our pass mark (0.2 eV and 25%, with differences under 50% off and 85% right in sign). RPBE met it. Trends between faces are barely tested. No measured case had a halogen, a precursor or a large ligand, or was on Mo or a silicide.", "A random 162 steps were searched again on PET-MAD alone, about three times as hard and from another seed. In rev-vdW-DF2 its top was over 0.1 eV lower (about 14% of a typical barrier) in 24, and that much higher in 11. Only 10 of the lower ones were converged saddles that lead to the products, and those were at most 0.5 eV lower.", "As a test of the program alone, VASP made r²SCAN+rVV10 single points on the same structures for 1099 steps of smaller fragments without spin. Its barriers differed from our DFT code's by a mean 0.004 eV (0.6% of their mean size), and by at most 0.03."], "outcome": "The top is a saddle that was converged on DFT's forces, with a negative curvature along its mode. DFT relaxations from its two sides gave the structures before and after it. Those could stop at 0.05 eV/Å, so either may be a shelf and no true minimum.", "top_above_the_reactants_eV": {"rev-vdW-DF2": 1.12, "r²SCAN+rVV10": 1.21, "optB88-vdW": 1.11, "RPBE": 1.36, "range": "0.25 eV, 21% of their mean size (0.10 eV without RPBE)"}, "top_above_the_free_molecule_eV": {"rev-vdW-DF2": 0.79, "r²SCAN+rVV10": 0.71, "optB88-vdW": 0.72, "RPBE": 1.45, "range": "0.74 eV, 81% of their mean size (0.08 eV without RPBE)", "signs": "agree"}, "reaction_energy_eV": {"rev-vdW-DF2": -1.38, "r²SCAN+rVV10": -1.62, "optB88-vdW": -1.3, "RPBE": -1.21, "range": "0.41 eV, 30% of their mean size (0.32 eV without RPBE)", "signs": "agree"}, "rates": {"about": "By transition-state theory, at kT/h over the highest in free energy of the top and the two sides, with no tunnelling, diffusion or count of equivalent paths. Where two fragments meet, a constant is per site, and is to be multiplied by both coverages. The adsorbate's atoms vibrate harmonically on a rigid slab, with imaginary modes and those under 50 cm⁻¹ raised to that, which understates the entropy of what is loosely bound.", "°C": [200, 300, 400], "forward": {"rev-vdW-DF2_zero_point_change_to_the_top_eV": -0.1, "rev-vdW-DF2_prefactor_over_the_top_at_300_°C_per_s": "5.0e+11", "log10_rate_constant_per_s": {"rev-vdW-DF2": [0.7, 2.7, 4.1], "r²SCAN+rVV10": [-0.2, 2.0, 3.5], "optB88-vdW": [0.9, 2.8, 4.2], "RPBE": [-1.8, 0.6, 2.3], "range": [2.7, 2.2, 1.9], "range_without_RPBE": [1.1, 0.8, 0.7]}}, "backward": {"rev-vdW-DF2_zero_point_change_to_the_top_eV": 0.02, "rev-vdW-DF2_prefactor_over_the_top_at_300_°C_per_s": "2.0e+13", "log10_rate_constant_per_s": {"rev-vdW-DF2": [-13.7, -8.9, -5.6], "r²SCAN+rVV10": [-17.1, -11.7, -7.9], "optB88-vdW": [-12.6, -8.0, -4.8], "RPBE": [-14.3, -9.5, -6.0], "range": [4.5, 3.7, 3.1], "range_without_RPBE": [4.5, 3.7, 3.1]}}, "from_the_gas": {"about": "Of an ideal gas that is trapped at every collision, and then either leaves or takes this step, on 15 sites a nm².", "collisions_per_site_and_s_at_10_Pa": [14000.0, 13000.0, 12000.0], "log10_chance_per_collision": {"rev-vdW-DF2": [-10.8, -9.2, -8.1], "r²SCAN+rVV10": [-10.0, -8.6, -7.6], "optB88-vdW": [-10.1, -8.6, -7.6], "RPBE": [-17.8, -15.1, -13.1], "range": [7.8, 6.5, 5.5], "range_without_RPBE": [0.8, 0.6, 0.5]}}}, "in_rev-vdW-DF2": {"apart": {"CH3F*": "no bond to the slab", "CH3*": "C to 2 Ir; H to 1 Ir", "F*": "F to 2 Ir"}, "along_the_path": {"before": {"eV_against_the_top_on_the_structures_mesh": -1.13, "parting_C1–F5_Å": 1.43, "bonded": "no bond to the slab"}, "top": {"eV_against_the_top_on_the_structures_mesh": 0.0, "parting_C1–F5_Å": 2.02, "bonded": "F to 1 Ir"}, "after": {"eV_against_the_top_on_the_structures_mesh": -1.82, "parting_C1–F5_Å": 3.57, "bonded": "C to 1 Ir; F to 1 Ir"}}, "at_the_top": {"bonds_to_the_slab_Å": {"F5–Ir(s)": [2.06]}, "own_bonds_Å": {"C1–H2": 1.09, "C1–H3": 1.08, "C1–H4": 1.09}, "bader_charge_e": -0.21, "bader_charges_e": {"C1": 0.04, "H2": 0.09, "H3": 0.11, "H4": 0.11, "F5": -0.56}, "work_function_eV": {"clean": 5.53, "with_it": 5.34}, "d_band_centre_of_the_bonded_atoms_when_clean_eV": -1.9, "largest_move_of_a_slab_atom_Å": 0.08, "wavenumbers_cm-1": "486i 84 111 124 184 214 342 641 746 975 1333 1362 2984 3166 3212", "structure_Å": "C1 0.00 0.00 1.76; H2 0.38 0.16 2.77; H3 -0.64 0.75 1.32; H4 0.41 -0.82 1.17; F5 -1.69 -1.10 1.90; Ir(s) -2.41 -1.71 0.07"}}, "notes": ["No barrier was sought between the gas and its adsorbed state."], "run_times": ["a search for a fragment's poses with the learned potential PET-MAD (77 atoms): 382 s on 16 vCPUs (Intel Xeon).", "a search for a step's saddles with the learned potential PET-MAD (77 atoms): 1,894 s on 16 vCPUs (AMD EPYC).", "rev-vdW-DF2 search for a saddle and its ends in our DFT code, with the learned potential PET-MAD choosing the steps (77 atoms): 684 s on 16 vCPUs (AMD EPYC).", "rev-vdW-DF2 relaxation of a slab in our DFT code (72 atoms): 37 s on 16 vCPUs (AMD EPYC).", "rev-vdW-DF2 single point on a slab in our DFT code, with a search for lower electronic states, 3 runs (72 to 77 atoms): 23 to 1,929 s each on 16 vCPUs (AMD EPYC, Intel Xeon).", "r²SCAN+rVV10 single point on a slab in our DFT code, with a search for lower electronic states, 2 runs (72 to 77 atoms): 120 to 266 s each on 16 vCPUs (AMD EPYC, Intel Xeon).", "optB88-vdW single point on a slab in our DFT code, with a search for lower electronic states, 2 runs (72 to 77 atoms): 48 to 241 s each on 16 vCPUs (AMD EPYC, Intel Xeon).", "RPBE single point on a slab in our DFT code, with a search for lower electronic states, 2 runs (72 to 77 atoms): 37 to 116 s each on 16 vCPUs (AMD EPYC, Intel Xeon).", "searches for saddles and their ends with a learned potential, and not DFT (77 atoms): 31 s on one shared H100.", "rev-vdW-DF2 force constants of an adsorbate by finite differences in our DFT code (77 atoms): 1,227 s on 16 vCPUs (Intel Xeon)."]}